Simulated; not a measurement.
{"subject": "Diffusion of one Cu adatom on Ta(110) with Sb in a quarter of its top layer", "series": ["Adatoms on Ta(110) with Sb in a quarter of its top layer, in which the adatom changes", "Cu adatoms on Ta(110), with a solute in a quarter of its top layer, in which the solute changes"], "substrate": "The cell has Ta₆₀Sb₄ and one adatom, in 11.41 × 11.41 Å at 109°, and is 22.5 Å high. It was cut from the bcc crystal (a = 3.294 Å in r²SCAN+rVV10), with close-packed rows along x, and its lowest 32 atoms are held. The added element's arrangement is a chosen model, p(2×2), and wasn't compared with others, such as mixed, clustered or misfitted ones. The clean slab was relaxed in each semilocal method, also from one random shake, which found nothing lower by over 0.02 eV. The lowest site's slab was also relaxed without its adatom. That found nothing lower in PBEsol. It ended under that clean slab, by 0.07 eV in r²SCAN+rVV10 (with atoms moved by up to 0.6 Å) and 0.13 eV in RPBE (with atoms moved by up to 0.7 Å). So there adsorption energies count from that reconstructed layer, which this cell's size may select, and whose arrangement the site may or may not share. The clean surface's other values, the changes from it and the names of places are of the first structure. No other reconstruction was tried, whatever the real face does.", "method": {"r²SCAN+rVV10": "Plane-wave PAW in the DFT code, with a cutoff of 450 eV (the middle of a smooth one), 3 × 3 k-points centred on Γ, Gaussian smearing of 0.15 eV extrapolated to zero, and a dipole correction. Sites and saddles were run without spin, unless a test of each found a lower magnetic state. Each site and saddle is converged to 0.03 eV/Å on DFT's own forces, and each saddle's DFT curvature along its path is negative or nearly zero, unless a doubt says otherwise. Forces had an SCF tolerance of 1e-6 eV an atom, which is looser than the default. Each energy had the default, and the program's search for lower electronic states.", "PBEsol": "Converged in the same way at its own lattice constant (-0.4%), with a cutoff of 420 eV. Its points began at r²SCAN+rVV10's, and it had no search of its own for other sites or paths.", "RPBE": "Converged in the same way at its own lattice constant (+1.4%), with a cutoff of 420 eV. Its points began at r²SCAN+rVV10's, and it had no search of its own for other sites or paths.", "search": "The learned potential PET-MAD-S v1.6.0 and then PET-OMat-S v1.0.0, corrected to this case's 101 r²SCAN+rVV10 points, proposed the structures. From 13 unlike places it found 3 sites and traced 25 paths between sites, and 7 exchanges with one surface atom, of which DFT followed the lowest if it came within about 0.6 eV of the hops. Every energy here is DFT's, but which sites a saddle joins, and the stability of each point in other directions, rest on that corrected potential.", "left_out": "The energies have no zero-point or thermal part, and no spin–orbit coupling. The cell is neutral, and the surface has no defects but those named."}, "known_errors": ["No measurement on a strained, capped, alloyed or partly covered metal was compared. Against 87 measured barriers on flat faces, mostly of metals, r²SCAN+rVV10's median error is 26% (0.08 eV), more often too high than too low, which misses our mark of 20%. Between cases that share an adatom or a substrate and differ by over 0.1 eV, it has the right order in 169 of 186 pairs, with a mean error of 47% of the mean difference. The measurements have errors too, and those of different laboratories sometimes differ severalfold. On the 67 that all three have, the median errors are 25% in r²SCAN+rVV10, 26% in PBEsol and 19% in RPBE.", "Against 26 measured adsorption energies of metal atoms, nearly all on metals, r²SCAN+rVV10's median error is 26% (0.53 eV; always guessing the measured median gives 15%), and it binds too strongly in 21. That misses our mark of 10%.", "A harder search from other starts, begun on another potential, was made for 24 random cases of this sort. It changed none of 31 barriers by over 0.03 eV, and 2 more had a value in only one of the searches. Rearranged structures are only met by chance, and it met one over 0.1 eV below the usual search's lowest in 1 of those cases. In one its lowest site was 1.6 eV (20%) higher.", "In 15 random cases on flat metals, two more layers with a finer k-mesh and more vacuum changed barriers by a mean of 0.01 eV (2% of their mean size) and at most 0.03 eV, and adsorption energies by a mean of 0.04 eV (1% or less of their mean size) and at most 0.14 eV. In 1 case the larger cell gave no barrier. In one more the two cells' lowest sites were unlike structures, 2.8 eV apart.", "In 11 random cases on flat metals, a wider cell changed barriers by a mean of 0.01 eV (3% of their mean size) and at most 0.07 eV, and adsorption energies by a mean of 0.04 eV (1% of their mean size) and at most 0.11 eV. In one more the two cells' lowest sites were unlike structures, 1.1 eV apart."], "meanings": "An adsorption energy is from the clean slab and the free atom, and is negative where the atom binds. A barrier for hopping is the highest saddle on the lowest route that was found from the adatom's lowest site to a copy of it, less that site's energy. A structure counts as rearranged, and not as a site, if an atom of the slab has left its place, or if the adatom lies over 2 Å below where it would touch the slab from above (by covalent radii). In an exchange the adatom takes a surface atom's place, and that atom becomes the adatom. Its barrier also counts from the lowest site.", "doubts": ["Some of these results are doubtful; see the notes after them."], "energies_eV": {"barrier for hopping, in the easiest direction": {"r²SCAN+rVV10": 0.614, "PBEsol": 0.665, "RPBE": 0.561}, "barrier for exchange with a surface atom": {"r²SCAN+rVV10": 0.721, "PBEsol": 0.723}, "adsorption energy": {"r²SCAN+rVV10": -3.627, "PBEsol": -3.652, "RPBE": -2.838}, "adsorption energy in the rearranged structure": {"r²SCAN+rVV10": -4.187}}, "not_found": ["The barrier for exchange with a surface atom isn't given in RPBE, as it repeated only the leading method's exchange, though another is lower in it."], "agreement_between_methods": ["The barrier for hopping spans 0.104 eV among these 3 methods, or 17% of their mean size.", "The adsorption energy spans 0.814 eV among these 3 methods, or 24% of their mean size.", "Of the easiest hop and exchange, the easiest hop is lower in r²SCAN+rVV10 and PBEsol.", "They agree on the sign of each energy that more than one of them gives."], "rates_per_second": {"about": "At 25, 100, 250 and 400 °C, for crossing one copy of that saddle from the site that its barrier counts from, by transition-state theory with no tunnelling or recrossing. Every method takes r²SCAN+rVV10's prefactors, which treat the adatom alone, on a held slab, as a quantum harmonic oscillator. The prefactors haven't been checked against measurements, and an error of 0.1 eV in a barrier changes a rate 49-fold at 25 °C and 5.6-fold at 400 °C.", "hopping, in the easiest direction": {"prefactor": "2.1e12, 2.1e12, 2.1e12, 2.1e12 (from vibrations of 2.5, 3.6 and 4.8 THz at the site, and 4.0 and 5.1 THz across the saddle)", "r²SCAN+rVV10": "8.7e1, 1.1e4, 2.5e6, 5.3e7", "PBEsol": "1.2e1, 2.2e3, 8.2e5, 2.2e7", "RPBE": "6.9e2, 5.5e4, 8.2e6, 1.3e8", "fastest_over_slowest": "57, 25, 10, 6"}, "exchange with a surface atom": {"prefactor": "2.1e12, 2.1e12, 2.1e12, 2.1e12 (assumed to be that for hopping in the easiest direction, so these rates may be tenfold off or more)", "r²SCAN+rVV10": "1.4e0, 3.8e2, 2.4e5, 8.3e6", "PBEsol": "1.3e0, 3.6e2, 2.3e5, 8.1e6", "fastest_over_slowest": "1.1, 1.1, 1, 1"}}, "routes_in_r²SCAN+rVV10": {"barrier for hopping, in the easiest direction": "Routes of this height span the whole plane. On the corrected potential one of them has 4 moves, of 3.0, 0.0, 2.4 and 0.4 Å, and advances by (5.7, 0.0) Å. A move of under 0.3 Å is the surface's own rearrangement, such as a dimer's flip.", "barrier for exchange with a surface atom": "On the corrected potential the Sb atom that is pushed out ends 2.9 Å from where the adatom was."}, "sites_and_saddles_in_r²SCAN+rVV10": {"lowest site": {"nearest_neighbours_A": "1 Ta at 2.60, 1 Ta at 2.61, 1 Ta at 2.66, 1 Sb at 2.79", "height_over_the_clean_slab's_outermost_atom_A": 1.35, "most_displaced_atom_of_the_slab": "Sb, by 0.83 Å", "adatom's_Bader_charge_e": -0.42, "adatom's_Hirshfeld_moment_muB": 0.0, "atoms_around_the_adatom_A": "Cu 0.00 0.00 0.00; Ta -0.92 -1.66 -1.77; Ta 0.95 1.72 -1.71; Ta 1.86 -0.94 -1.65; Sb -1.94 1.35 -1.48; Ta -0.13 0.20 -3.90"}, "saddle of the hop": {"energy_over_the_lowest_site_eV": 0.614, "nearest_neighbours_A": "1 Ta at 2.45, 1 Sb at 2.53, 1 Ta at 2.87", "height_over_the_clean_slab's_outermost_atom_A": 1.36, "most_displaced_atom_of_the_slab": "Sb, by 1.03 Å, with its neighbours 1 Ta at 2.79, 1 Ta at 2.81, 1 Ta at 2.84, 1 Ta at 2.92, 1 Ta at 2.99, 1 Ta at 3.16 Å", "adatom's_Bader_charge_e": -0.34, "adatom's_Hirshfeld_moment_muB": 0.0, "adatom's_rough_share_of_the_motion_along_the_path": 0.86, "atoms_around_the_adatom_A": "Cu 0.00 0.00 0.00; Ta -0.71 1.49 -1.81; Sb 0.52 -1.93 -1.56; Ta 2.22 0.75 -1.67; Ta -2.35 -1.87 -1.72; Ta -3.37 0.74 -1.70; Ta -1.33 -0.47 -3.92; Sb -0.67 4.06 -0.72"}, "saddle of the exchange": {"energy_over_the_lowest_site_eV": 0.721, "nearest_neighbours_A": "1 Sb at 2.46, 2 Ta at 2.57, 1 Ta at 2.63", "height_over_the_clean_slab's_outermost_atom_A": 0.93, "most_displaced_atom_of_the_slab": "Sb, by 1.84 Å, with its neighbours 1 Cu at 2.46, 1 Ta at 2.73, 2 Ta at 2.91 Å", "adatom's_Bader_charge_e": -0.49, "adatom's_Hirshfeld_moment_muB": 0.0, "adatom's_rough_share_of_the_motion_along_the_path": 0.45, "atoms_around_the_adatom_A": "Cu 0.00 0.00 0.00; Sb 1.40 1.99 0.40; Ta 1.49 -1.58 -1.38; Ta -1.99 0.88 -1.38; Ta -1.35 -1.90 -1.22; Ta -0.27 -0.38 -3.44; Ta 3.51 0.99 -1.36; Ta -0.24 3.63 -1.36"}, "end of the exchange": {"nearest_neighbours_A": "1 Ta at 2.53, 1 Sb at 2.55, 1 Ta at 2.66, 1 Ta at 2.67, 1 Ta at 2.72, 2 Ta at 2.91", "height_over_the_clean_slab's_outermost_atom_A": -0.64, "most_displaced_atom_of_the_slab": "Sb, by 1.90 Å, with its neighbours 1 Cu at 2.55, 1 Ta at 2.84, 2 Ta at 2.92 Å", "place": "in the place of the atom that it pushed out", "adatom's_Bader_charge_e": -0.8, "adatom's_Hirshfeld_moment_muB": 0.0, "atoms_around_the_adatom_A": "Cu 0.00 0.00 0.00; Ta 0.87 1.23 -2.03; Sb -0.80 -1.14 2.13; Ta 2.65 -0.14 0.20; Ta -1.02 2.46 0.20; Ta -1.10 -1.56 -1.94; Ta 0.71 -2.80 0.28; Ta -2.88 -0.26 0.28; Ta -2.02 1.17 -2.00; Ta 1.77 -1.51 -2.00; Ta 1.81 2.56 0.30; Ta -2.10 -2.97 0.39"}, "other site 1": {"energy_over_the_lowest_site_eV": 0.047, "place": "0.2 Å from a threefold site", "nearest_neighbours_A": "2 Ta at 2.61, 1 Ta at 2.64", "height_over_the_clean_slab's_outermost_atom_A": 1.61, "most_displaced_atom_of_the_slab": "Sb, by 0.66 Å", "adatom's_Bader_charge_e": -0.41, "adatom's_Hirshfeld_moment_muB": 0.0, "atoms_around_the_adatom_A": "Cu 0.00 0.00 0.00; Ta 1.43 0.91 -1.99; Ta -0.54 -1.60 -1.99; Ta -1.47 1.13 -1.88; Sb 2.48 -1.80 -1.74; Sb -3.30 -1.07 -1.35; Sb 0.47 3.59 -1.67"}, "other site 2": {"energy_over_the_lowest_site_eV": 0.106, "place": "a long bridge (the lattice's own site)", "nearest_neighbours_A": "1 Ta at 2.55, 1 Sb at 2.66, 2 Ta at 2.68", "height_over_the_clean_slab's_outermost_atom_A": 1.41, "most_displaced_atom_of_the_slab": "Sb, by 0.70 Å", "adatom's_Bader_charge_e": -0.41, "adatom's_Hirshfeld_moment_muB": 0.0, "atoms_around_the_adatom_A": "Cu 0.00 0.00 0.00; Ta 1.19 1.47 -1.71; Sb -1.60 -1.64 -1.35; Ta 1.44 -1.38 -1.78; Ta -1.59 1.26 -1.76; Ta -0.05 -0.03 -3.92"}}, "clean_surface": {"work_function_eV": {"r²SCAN+rVV10": 4.25, "PBEsol": 4.26, "RPBE": 4.02}, "top_layer's_d_band_centre_from_the_Fermi_level_eV": {"r²SCAN+rVV10": {"Ta": 1.04}}}, "free_atom": {"moment_muB": {"r²SCAN+rVV10": 1.0, "PBEsol": 1.0, "RPBE": 1.0}}, "notes_on_the_results": {"doubts": ["The search met a structure in which the atom has gone beneath the surface, or displaced or reacted with its atoms, and which is 0.56 eV lower in r²SCAN+rVV10. So any barriers are those of a metastable adatom. In r²SCAN+rVV10 that structure is the exchange's end.", "At the lowest site an atom far from the adatom has moved by 0.4 Å, so its energy probably depends on the cell's size.", "At the other site 1 an atom far from the adatom has moved by 0.6 Å, so its energy probably depends on the cell's size."]}, "run_times": ["r²SCAN+rVV10 relaxation of a bulk metal in the DFT code (1 atoms): 12 s on 8 vCPUs (AMD EPYC).", "r²SCAN+rVV10 relaxation of a clean slab (64 atoms): 902 s on 16 vCPUs (AMD EPYC).", "search for sites and paths on the learned potential PET-MAD-S v1.6.0 (65 atoms): 1,756 s on 8 vCPUs (AMD EPYC).", "r²SCAN+rVV10 single points that steer the search in the DFT code, 12 runs (65 atoms): 214 to 942 s each on 16 vCPUs (AMD EPYC, AMD EPYC 9755, Intel Xeon, Intel Xeon 6975P-C).", "search for sites and paths on the learned potential PET-OMat-S v1.0.0, corrected to the DFT points so far, 12 runs (65 atoms): 386 to 1,122 s each on 16 vCPUs (AMD EPYC, Intel Xeon).", "r²SCAN+rVV10 points that settle a minimum, and its search for lower states, in the DFT code, 4 runs (65 atoms): 1,131 to 1,607 s each on 16 vCPUs (AMD EPYC, Intel Xeon).", "r²SCAN+rVV10 points that settle a saddle, and its search for lower states, in the DFT code, 7 runs (65 atoms): 1,650 to 3,205 s each on 16 vCPUs (AMD EPYC, AMD EPYC 9755, Intel Xeon, Intel Xeon 6975P-C).", "r²SCAN+rVV10 single point of a clean slab, with the search for lower states, in the DFT code (64 atoms): 2,891 s on 16 vCPUs (Intel Xeon).", "r²SCAN+rVV10 states of a free atom in the DFT code (1 atoms): 31 s on 8 vCPUs (AMD EPYC).", "r²SCAN+rVV10 single points for the adatom's vibrations in the DFT code, 2 runs (65 atoms): 387 to 534 s each on 16 vCPUs (AMD EPYC, Intel Xeon 6975P-C).", "PBEsol relaxation of a bulk metal in the DFT code (1 atoms): 8 s on 8 vCPUs (AMD EPYC).", "PBEsol relaxation of a clean slab, 2 runs (64 atoms): 44 to 1,138 s each on 16 vCPUs (AMD EPYC, Intel Xeon).", "PBEsol single point of a clean slab, with the search for lower states, in the DFT code (64 atoms): 528 s on 16 vCPUs (Intel Xeon).", "PBEsol states of a free atom in the DFT code (1 atoms): 11 s on 8 vCPUs (AMD EPYC).", "PBEsol points that settle a minimum, and its search for lower states, in the DFT code, 3 runs (65 atoms): 529 to 1,359 s each on 16 vCPUs (AMD EPYC, AMD EPYC 9755, Intel Xeon).", "PBEsol points that settle a saddle, and its search for lower states, in the DFT code, 2 runs (65 atoms): 313 to 862 s each on 16 vCPUs (AMD EPYC, Intel Xeon 6975P-C).", "RPBE relaxation of a bulk metal in the DFT code (1 atoms): 9 s on 8 vCPUs (AMD EPYC).", "RPBE relaxation of a clean slab, 2 runs (64 atoms): 84 to 879 s each on 16 vCPUs (Intel Xeon).", "RPBE single point of a clean slab, with the search for lower states, in the DFT code (64 atoms): 532 s on 16 vCPUs (AMD EPYC).", "RPBE states of a free atom in the DFT code (1 atoms): 11 s on 8 vCPUs (AMD EPYC).", "RPBE points that settle a minimum, and its search for lower states, in the DFT code, 3 runs (65 atoms): 659 to 1,220 s each on 16 vCPUs (AMD EPYC, Intel Xeon).", "RPBE points that settle a saddle, and its search for lower states, in the DFT code, 2 runs (65 atoms): 541 to 2,480 s each on 16 vCPUs (Intel Xeon, Intel Xeon Platinum 8259CL).", "r²SCAN+rVV10 single points that steer the search in the DFT code (65 atoms): 11 s on one H100.", "r²SCAN+rVV10 points that settle a saddle, and its search for lower states, in the DFT code, 2 runs (65 atoms): 61 to 68 s each on one H100.", "PBEsol points that settle a saddle, and its search for lower states, in the DFT code (65 atoms): 37 s on one H100.", "RPBE points that settle a saddle, and its search for lower states, in the DFT code (65 atoms): 45 s on one H100.", "r²SCAN+rVV10 relaxation of a clean slab (64 atoms): 38 s on one H100.", "r²SCAN+rVV10 single point of a clean slab, with the search for lower states, in the DFT code (64 atoms): 47 s on one H100.", "PBEsol relaxation of a clean slab (64 atoms): 24 s on one H100.", "PBEsol single point of a clean slab, with the search for lower states, in the DFT code (64 atoms): 31 s on one H100.", "RPBE relaxation of a clean slab (64 atoms): 20 s on one H100.", "RPBE single point of a clean slab, with the search for lower states, in the DFT code (64 atoms): 26 s on one H100."]}